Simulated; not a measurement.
{"series": "added HX (2.0 per nm², or 1/6 for each (1×1) cell of the unreconstructed face), on 4H-SiC(000-1), with one H on each top C atom", "what_changes": "the halogen X", "about": "These values are gathered from the members' own records, and the series may have further members that aren't given here. A pair of members is compared in the methods that have both. The methods disagree on it if two put it in opposite orders, each by more than any stated margin, and it's otherwise too close to tell if one is within that margin. Signs are counted likewise. A percentage is null where the mean size is within the margin. Agreement between methods doesn't show that they're right.", "quantities": [{"quantity": "the mean energy of HX(g) → HX(surface, split or whole), in eV", "methods_and_checks": ["r²SCAN+rVV10, on the lowest structures that a search on learned potentials and DFT's relaxations found. A mean or a change counts from the starting surface. RPBE, rev-vdW-DF2 and HSE06 are single points on the r²SCAN+rVV10 structures and lattice, and of those only rev-vdW-DF2 has dispersion. The cell keeps the untreated lattice, so a modified layer can be strained. Energies have no zero-point, thermal or spin–orbit terms, and none is a barrier. Against measurements, r²SCAN+rVV10 overbound atoms on metals by a mean 12% of their bonds (28% for halogens), where RPBE erred by 5%, and its shifts of levels were off by 38%. Both missed our marks. No binding energy was checked on a semiconductor."], "members": [{"member": "F", "note": "Back bonds broken in the cell: 2. Added atoms that lie beneath a neighbour: 0. Atoms other than H, N, O, S and halogens that lie over 1.2 Å from the starting places that they best match: 2 Si (up to 1.3 Å). Still whole: 0 of the 2 HF.", "r²SCAN+rVV10": -0.93, "RPBE": -0.53, "rev-vdW-DF2": -0.79, "HSE06": -0.65}, {"member": "Cl", "note": "Back bonds broken in the cell: 2. Added atoms that lie beneath a neighbour: 0. Still whole: 0 of the 2 HCl.", "r²SCAN+rVV10": -0.48, "RPBE": -0.06, "rev-vdW-DF2": -0.41, "HSE06": -0.2}], "agreement": {"margin": 0.03, "all methods": {"on_each_member's_sign": {"agree": 2, "disagree": 0}, "on_each_pair's_order": {"agree": 1, "disagree": 0}}, "RPBE against r²SCAN+rVV10": {"on_each_member's_sign": {"agree": 2, "disagree": 0}, "on_each_pair's_order": {"agree": 1, "disagree": 0}, "mean_difference": 0.41, "mean_absolute_difference_as_percent_of_the_mean_size": 58.2, "mean_absolute_difference_in_changes_between_members_as_percent_of_their_mean_size": 4.4}, "rev-vdW-DF2 against r²SCAN+rVV10": {"on_each_member's_sign": {"agree": 2, "disagree": 0}, "on_each_pair's_order": {"agree": 1, "disagree": 0}, "mean_difference": 0.105, "mean_absolute_difference_as_percent_of_the_mean_size": 14.9, "mean_absolute_difference_in_changes_between_members_as_percent_of_their_mean_size": 15.6}, "HSE06 against r²SCAN+rVV10": {"on_each_member's_sign": {"agree": 2, "disagree": 0}, "on_each_pair's_order": {"agree": 1, "disagree": 0}, "mean_difference": 0.28, "mean_absolute_difference_as_percent_of_the_mean_size": 39.7, "mean_absolute_difference_in_changes_between_members_as_percent_of_their_mean_size": 0.0}}}, {"quantity": "the rise of the vacuum level over the slab's inside, in eV", "methods_and_checks": ["r²SCAN+rVV10, on the lowest structures that a search on learned potentials and DFT's relaxations found. A mean or a change counts from the starting surface. RPBE, rev-vdW-DF2 and HSE06 are single points on the r²SCAN+rVV10 structures and lattice, and of those only rev-vdW-DF2 has dispersion. The cell keeps the untreated lattice, so a modified layer can be strained. Energies have no zero-point, thermal or spin–orbit terms, and none is a barrier. Against measurements, r²SCAN+rVV10 overbound atoms on metals by a mean 12% of their bonds (28% for halogens), where RPBE erred by 5%, and its shifts of levels were off by 38%. Both missed our marks. No binding energy was checked on a semiconductor. A rebuilt layer's shift of levels depends on the structure that its search ended in, which all the methods share. In 76 such layers a second search moved it by a mean 22% (0.24 eV) in r²SCAN+rVV10, and by up to 2 eV, with a change of sign. It moved 78 plain overlayers' shifts by a mean 4%, and seven of those by 0.05 to 0.5 eV."], "members": [{"member": "F", "r²SCAN+rVV10": 1.02, "RPBE": 0.98, "rev-vdW-DF2": 0.98, "HSE06": 1.04}, {"member": "Cl", "r²SCAN+rVV10": 1.31, "RPBE": 1.29, "rev-vdW-DF2": 1.27, "HSE06": 1.34}], "agreement": {"margin": 0.03, "all methods": {"on_each_member's_sign": {"agree": 2, "disagree": 0}, "on_each_pair's_order": {"agree": 1, "disagree": 0}}, "RPBE against r²SCAN+rVV10": {"on_each_member's_sign": {"agree": 2, "disagree": 0}, "on_each_pair's_order": {"agree": 1, "disagree": 0}, "mean_difference": -0.03, "mean_absolute_difference_as_percent_of_the_mean_size": 2.6, "mean_absolute_difference_in_changes_between_members_as_percent_of_their_mean_size": 6.9}, "rev-vdW-DF2 against r²SCAN+rVV10": {"on_each_member's_sign": {"agree": 2, "disagree": 0}, "on_each_pair's_order": {"agree": 1, "disagree": 0}, "mean_difference": -0.04, "mean_absolute_difference_as_percent_of_the_mean_size": 3.4, "mean_absolute_difference_in_changes_between_members_as_percent_of_their_mean_size": 0.0}, "HSE06 against r²SCAN+rVV10": {"on_each_member's_sign": {"agree": 2, "disagree": 0}, "on_each_pair's_order": {"agree": 1, "disagree": 0}, "mean_difference": 0.025, "mean_absolute_difference_as_percent_of_the_mean_size": 2.1, "mean_absolute_difference_in_changes_between_members_as_percent_of_their_mean_size": 3.4}}}, {"quantity": "the energy to take off SiX(g), in eV", "methods_and_checks": ["r²SCAN+rVV10. Each value is one local removal from the lowest structure that a search found, with ligands from within 5 Å. What stays behind was only relaxed, so a value is an upper bound, and can jump by several eV between members with the atom that was within reach and how well its hole heals. All the methods share those structures, so their agreement doesn't make such a jump a trend in etching. None has been checked against a measurement. RPBE, rev-vdW-DF2 and HSE06 are single points on the r²SCAN+rVV10 structures and lattice, and of those only rev-vdW-DF2 has dispersion. The cell keeps the untreated lattice, so a modified layer can be strained. Energies have no zero-point, thermal or spin–orbit terms, and none is a barrier."], "members": [{"member": "F", "note": "Bonds cut: 3 C–Si. It had 1 of its 1 ligand already.", "r²SCAN+rVV10": 8.92, "RPBE": 8.02, "rev-vdW-DF2": 8.76, "HSE06": 8.86}, {"member": "Cl", "note": "Bonds cut: 3 C–Si. It had 1 of its 1 ligand already.", "r²SCAN+rVV10": 8.83, "RPBE": 7.84, "rev-vdW-DF2": 8.73, "HSE06": 8.74}], "agreement": {"margin": 0.03, "all methods": {"on_each_member's_sign": {"agree": 2, "disagree": 0}, "on_each_pair's_order": {"agree": 0, "disagree": 0, "too_close_to_tell": 1}}, "RPBE against r²SCAN+rVV10": {"on_each_member's_sign": {"agree": 2, "disagree": 0}, "on_each_pair's_order": {"agree": 1, "disagree": 0}, "mean_difference": -0.945, "mean_absolute_difference_as_percent_of_the_mean_size": 10.6, "mean_absolute_difference_in_changes_between_members_as_percent_of_their_mean_size": 100.0}, "rev-vdW-DF2 against r²SCAN+rVV10": {"on_each_member's_sign": {"agree": 2, "disagree": 0}, "on_each_pair's_order": {"agree": 0, "disagree": 0, "too_close_to_tell": 1}, "mean_difference": -0.13, "mean_absolute_difference_as_percent_of_the_mean_size": 1.5, "mean_absolute_difference_in_changes_between_members_as_percent_of_their_mean_size": 66.7}, "HSE06 against r²SCAN+rVV10": {"on_each_member's_sign": {"agree": 2, "disagree": 0}, "on_each_pair's_order": {"agree": 1, "disagree": 0}, "mean_difference": -0.075, "mean_absolute_difference_as_percent_of_the_mean_size": 0.8, "mean_absolute_difference_in_changes_between_members_as_percent_of_their_mean_size": 33.3}}}]}